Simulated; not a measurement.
{"formula": "Cs2CuCl4", "space_group": "Pnma", "property": "sound speeds, the Debye temperature, and rough estimates of the thermal conductivity", "method": {"name": "Christoffel's equation for sound, starting from the crystal as relaxed in r²SCAN", "program": "VASP 6.6.1", "run_in": "r²SCAN", "by_quantity": ["Debye temperature, longitudinal speed of sound, transverse speed of sound: r²SCAN, from the elastic constants"], "in_general": "The elastic constants, from strained cells in the ground state's own method, give the speeds and the Debye temperature. Cahill's model gives the conductivity of a glass, and Slack's formula a rough one for the crystal, with no scattering calculated and the anharmonicity guessed from Poisson's ratio. In our test on 51 measured crystals, with r²SCAN's elastic constants, Slack's was typically off by a factor of 2.6, either way. The ground state's own program gives the stresses. Our own scripts fit the elastic constants to them, and apply the published formulas."}, "caution": "Some of these results are doubtful; see the notes after them.", "structure": {"cell": {"a": 9.82, "b": 7.623, "c": 12.352}, "sites": [["Cs", "4c", 0.0095, 0.25, 0.1722], ["Cs", "4c", 0.1326, 0.25, 0.6039], ["Cu", "4c", 0.231, 0.25, 0.9179], ["Cl", "4c", 0.0068, 0.25, 0.8783], ["Cl", "4c", 0.3472, 0.25, 0.0749], ["Cl", "8d", 0.2094, 0.0145, 0.3581]], "relaxed_in": "r²SCAN", "starting_structure": "a measured one from the Crystallography Open Database"}, "values": {"longitudinal_sound_speed_of_a_polycrystal_in_km/s": 2.43, "shear_sound_speed_of_a_polycrystal_in_km/s": 1.16, "Debye_mean_of_the_sound_speeds_in_km/s": 1.28, "highest_sound_speed_in_any_direction_in_km/s": 2.7, "lowest_sound_speed_in_any_direction_in_km/s": 0.67, "acoustic_impedance_of_a_polycrystal_in_MRayl": 8.2, "Debye_temperature_from_the_elastic_constants_in_K": 119, "least_lattice_thermal_conductivity_at_300_K_by_Cahill's_model_in_W/(m_K)": 0.25, "lattice_thermal_conductivity_at_300_K_by_Slack's_formula_in_W/(m_K)": 0.1}, "notes_on_the_results": {"notes": ["Sound, from the elastic constants by VASP's r²SCAN: in a polycrystal 2.43 km/s lengthwise and 1.16 in shear, from a bulk modulus of 13.9 GPa, a shear modulus of 4.5 GPa and a density of 3.38 g/cm³. Its acoustic impedance is 8.2 MRayl.", "The three waves' speeds in km/s are 2.65, 1.36 and 1.06 along a; 2.67, 1.06 and 0.67 along b; 2.70, 1.36 and 0.67 along c. Over all directions they range from 0.67 to 2.70.", "Debye temperature: 119 K, from a mean speed of 1.28 km/s, which is over the single crystal's directions and weights the slowest waves most.", "Cahill's model gives 0.25 W/(m K) at 300 K for the conductivity that its lattice would have as a glass, which is roughly the least that it could have.", "Slack's formula gives 0.085 W/(m K) at 300 K, for 28 atoms in the primitive cell and a Grüneisen parameter of 2.15, which is only guessed from Poisson's ratio, 0.35. No scattering of phonons was calculated. That is under the value for a glass, so one of the two estimates has failed here."]}, "run_times": {"this_calculation": ["The learned potential PET-OMat, finite-difference Hessian to precondition DFT's relaxation, 7 runs (28 atoms): 16 to 18 s each on 4 vCPUs (AMD EPYC), summing to 1.9 min.", "VASP, r²SCAN relaxation in a fixed cell for the elastic constants, 7 runs (28 atoms, 72 k-points, spin-polarised): from 30 min (2 steps) to 4.7 h (5 steps) on 32 vCPUs, summing to 11 h.", "VASP, r²SCAN single point for the elastic constants (28 atoms, 72 k-points, spin-polarised): 20 min on 16 vCPUs (AMD EPYC).", "Together these used 360 vCPU-hours."]}}